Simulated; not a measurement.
{"material": "amorphous Ti₀.₉Al₀.₁O₁.₉₅ on Ge", "family": "amorphous insulators on silicon, germanium and other cubic channels", "design": {"channel": "Ge", "host": "Ti", "guest": "Al", "share": 0.1, "nitrogen": 0}, "what": "one periodic stack of amorphous Ti₀.₉Al₀.₁O₁.₉₅ and Ge(001), with two interfaces", "formula": "Al4Ti39Ge88O100", "method": "A stack is periodic, with two abrupt interfaces on Ge(001), and has no native oxide, interlayer, hydrogen or fixed charge. The insulator has just enough extra anions to take the electrons of the faces' cut bonds. The insulator was melted and quenched between the faces by the learned potential PET-MAD, with every mass set to 25 u, under restraints that keep the channel whole, its back bonds free of anions, the anions apart and the film unpolarised. Then r²SCAN relaxed it for up to about eight steps at one k-point, with the channel's inner planes held, and lined up the two sides by the potentials at their atoms. The insulator's edges are medians over 6 cells of the glass alone, which PET-MAD quenched and r²SCAN relaxed. They are from PBE0 with 1/ε∞ of exact exchange, in one snapshot of PET-MAD's zero-point and 300 K vibrations. The channel's edges are HSE06's at r²SCAN's lattice, with the valence edge raised as spin–orbit coupling raises r²SCAN's. The code is our DFT code, but for the channel's lattice and spin–orbit shift and the glass's ε∞, which are VASP's.", "check_against_measurements": {"summary": "This method failed its check, against internal photoemission from one group on 12 channels and photoemission from seven groups on silicon. Between channels, a change in the insulator's conduction edge over the channel's valence edge was 0.68 eV off (root mean square), where 0.5 was allowed and predicting no change gives 0.70. A change of insulator was 0.69 eV off for electrons, against 0.64, and 0.87 for holes, against 0.92. Without silica, both were about twice as far off as predicting no change. Against internal photoemission, the conduction edges of insulators other than silica lay 0.5 eV too low on silicon, on average, and 0.5 eV too high on germanium. Barriers for holes were 0.7 eV too high on average, and Al₂O₃'s and HfO₂'s on silicon 0.9 to 2.3 eV too high. Nine of the alloy channels weren't compared, SiGe among them. The channel's gap, which the barrier for electrons subtracts, is unchecked, as are the density, the permittivity and the bonds.", "properties": {}}, "caveats": ["The potential feels no long-range field, and it sets where the ions near the interface end up, and so the interface's dipole. Melting eight pairs again in r²SCAN moved their mean barriers by up to 0.7 eV, and the standard errors leave that out.", "A stack has a gap if r²SCAN gives it over 0.3 eV at its one k-point. The others are averaged in, and the mean is unsound if they are the majority.", "By our own rule, a cell is partly crystallised if its cations' strongest Bragg peak is over half a perfect crystal's. Glassy ones have 0.15 to 0.4 of it, and some lie between.", "The hybrid's gaps of these glasses can miss those of real films by about 2 eV either way. Silica's is 9.9 eV against a measured 8.9 (Afanas'ev and Stesmans, 2000)."], "this_stack": {"electron_barrier_ev": 1.293, "hole_barrier_ev": 2.842, "r2scan_gap_at_one_k_point_ev": 0.873}, "mean_of_all_stacks": {"electron_barrier_ev": 1.096, "hole_barrier_ev": 3.04, "percent_with_a_gap": 100.0}, "partly_crystallised": false, "strongest_bragg_peak_of_the_cations": 0.206, "mean_atom_of_the_channel_faces": {"bonds_to_insulator_anions": 2.0, "bonds_to_insulator_cations": 0.0, "bonds_along_the_face": 0.0, "share_with_under_four_bonds": 0.0}, "largest_force_left_ev_angstrom": 0.097, "quench_ps": 14.4, "structure_from_learned_potential": {"lattice_angstrom": [[11.361, 0.0, 0.0], [0.0, 11.361, 0.0], [0.0, 0.0, 31.292]], "sites_fractional": [["Ge", 0.0248, 0.994, 0.4508], ["Ge", 0.2115, 0.224, 0.4569], ["Ge", 0.0205, 0.4992, 0.4526], ["Ge", 0.226, 0.7191, 0.4555], ["Ge", 0.5139, 0.026, 0.4574], ["Ge", 0.7332, 0.2224, 0.4542], ["Ge", 0.5331, 0.5106, 0.4588], ["Ge", 0.728, 0.7413, 0.4632], ["Ge", 0.1245, 0.3649, 0.4056], ["Ge", 0.3702, 0.1307, 0.4126], ["Ge", 0.1369, 0.8644, 0.4057], ["Ge", 0.3761, 0.6109, 0.4141], ["Ge", 0.6305, 0.3712, 0.4096], ["Ge", 0.8754, 0.1112, 0.4103], ["Ge", 0.6208, 0.8777, 0.4132], ["Ge", 0.8708, 0.6228, 0.4153], ["Ge", 0.9931, 0.244, 0.3635], ["Ge", 0.2556, 0.0016, 0.364], ["Ge", 0.9956, 0.7455, 0.3652], ["Ge", 0.2518, 0.4963, 0.3641], ["Ge", 0.4969, 0.2513, 0.3652], ["Ge", 0.7466, 0.9947, 0.3645], ["Ge", 0.4963, 0.7464, 0.3674], ["Ge", 0.7518, 0.5014, 0.365], ["Ge", 0.125, 0.125, 0.3177], ["Ge", 0.375, 0.375, 0.3177], ["Ge", 0.125, 0.625, 0.3177], ["Ge", 0.375, 0.875, 0.3177], ["Ge", 0.625, 0.125, 0.3177], ["Ge", 0.875, 0.375, 0.3177], ["Ge", 0.625, 0.625, 0.3177], ["Ge", 0.875, 0.875, 0.3177], ["Ge", 0.0, 0.0, 0.2723], ["Ge", 0.25, 0.25, 0.2723], ["Ge", 0.0, 0.5, 0.2723], ["Ge", 0.25, 0.75, 0.2723], ["Ge", 0.5, 0.0, 0.2723], ["Ge", 0.75, 0.25, 0.2723], ["Ge", 0.5, 0.5, 0.2723], ["Ge", 0.75, 0.75, 0.2723], ["Ge", 0.125, 0.375, 0.2269], ["Ge", 0.375, 0.125, 0.2269], ["Ge", 0.125, 0.875, 0.2269], ["Ge", 0.375, 0.625, 0.2269], ["Ge", 0.625, 0.375, 0.2269], ["Ge", 0.875, 0.125, 0.2269], ["Ge", 0.625, 0.875, 0.2269], ["Ge", 0.875, 0.625, 0.2269], ["Ge", 0.0, 0.25, 0.1815], ["Ge", 0.25, 0.0, 0.1815], ["Ge", 0.0, 0.75, 0.1815], ["Ge", 0.25, 0.5, 0.1815], ["Ge", 0.5, 0.25, 0.1815], ["Ge", 0.75, 0.0, 0.1815], ["Ge", 0.5, 0.75, 0.1815], ["Ge", 0.75, 0.5, 0.1815], ["Ge", 0.125, 0.125, 0.1361], ["Ge", 0.375, 0.375, 0.1361], ["Ge", 0.125, 0.625, 0.1361], ["Ge", 0.375, 0.875, 0.1361], ["Ge", 0.625, 0.125, 0.1361], ["Ge", 0.875, 0.375, 0.1361], ["Ge", 0.625, 0.625, 0.1361], ["Ge", 0.875, 0.875, 0.1361], ["Ge", 0.9966, 0.0018, 0.0886], ["Ge", 0.2464, 0.2575, 0.0922], ["Ge", 0.995, 0.5027, 0.0922], ["Ge", 0.2531, 0.7521, 0.0895], ["Ge", 0.4985, 0.9985, 0.0892], ["Ge", 0.7532, 0.2504, 0.0909], ["Ge", 0.4956, 0.5021, 0.0892], ["Ge", 0.7429, 0.7607, 0.09], ["Ge", 0.1203, 0.3821, 0.0474], ["Ge", 0.372, 0.1331, 0.0497], ["Ge", 0.1332, 0.8822, 0.0453], ["Ge", 0.3722, 0.6282, 0.0409], ["Ge", 0.6318, 0.3799, 0.0481], ["Ge", 0.8688, 0.1278, 0.0417], ["Ge", 0.622, 0.8812, 0.0386], ["Ge", 0.873, 0.6342, 0.0503], ["Ge", 0.0193, 0.2406, 0.0015], ["Ge", 0.2349, 0.0352, 0.002], ["Ge", 0.0107, 0.7438, 0.0068], ["Ge", 0.208, 0.5316, 0.9997], ["Ge", 0.5124, 0.244, 0.008], ["Ge", 0.7179, 0.037, 0.9924], ["Ge", 0.5207, 0.7272, 0.9936], ["Ge", 0.7379, 0.5262, 0.0052], ["O", 0.6163, 0.8894, 0.84], ["Ti", 0.8649, 0.3847, 0.5367], ["Ti", 0.9181, 0.8877, 0.9177], ["Ti", 0.3358, 0.6181, 0.7284], ["O", 0.3664, 0.2428, 0.9003], ["O", 0.1542, 0.7013, 0.5945], ["O", 0.247, 0.412, 0.8719], ["Ti", 0.352, 0.2739, 0.6078], ["Ti", 0.0059, 0.8814, 0.5519], ["O", 0.7642, 0.4603, 0.878], ["O", 0.9614, 0.7047, 0.7547], ["O", 0.6463, 0.7305, 0.7838], ["O", 0.0093, 0.4143, 0.5002], ["O", 0.6376, 0.6038, 0.5773], ["Ti", 0.3287, 0.0425, 0.8973], ["Ti", 0.889, 0.4811, 0.8309], ["Ti", 0.7961, 0.6441, 0.5657], ["O", 0.0054, 0.0342, 0.8108], ["O", 0.0755, 0.193, 0.6743], ["Al", 0.0182, 0.6366, 0.6158], ["O", 0.0768, 0.4952, 0.6321], ["O", 0.1348, 0.9579, 0.57], ["Ti", 0.8727, 0.3779, 0.9209], ["O", 0.1764, 0.3209, 0.7293], ["O", 0.8344, 0.0875, 0.6754], ["O", 0.2324, 0.4656, 0.9486], ["O", 0.1152, 0.1066, 0.4715], ["O", 0.0074, 0.7215, 0.6634], ["Ti", 0.7399, 0.8972, 0.5652], ["Ti", 0.9815, 0.8928, 0.7856], ["O", 0.5041, 0.5432, 0.8175], ["Ti", 0.3743, 0.7416, 0.6341], ["O", 0.6276, 0.1233, 0.4763], ["Ti", 0.6255, 0.4581, 0.7137], ["O", 0.2369, 0.5371, 0.7691], ["Ti", 0.6716, 0.704, 0.6525], ["Ti", 0.5424, 0.0404, 0.8372], ["O", 0.6954, 0.1277, 0.8496], ["O", 0.0593, 0.9559, 0.6497], ["O", 0.1767, 0.1351, 0.8819], ["O", 0.925, 0.8343, 0.9735], ["O", 0.8981, 0.3474, 0.6478], ["O", 0.4121, 0.7576, 0.8428], ["O", 0.1052, 0.6243, 0.4661], ["Ti", 0.168, 0.385, 0.7789], ["O", 0.0184, 0.9392, 0.728], ["O", 0.8145, 0.8055, 0.888], ["Ti", 0.724, 0.7681, 0.8422], ["O", 0.2641, 0.7541, 0.5078], ["O", 0.835, 0.8458, 0.7988], ["O", 0.337, 0.1205, 0.7307], ["O", 0.5817, 0.0976, 0.7064], ["O", 0.5258, 0.7613, 0.6537], ["Ti", 0.4554, 0.0029, 0.5629], ["Al", 0.4782, 0.0819, 0.7483], ["O", 0.5799, 0.3504, 0.8362], ["O", 0.9916, 0.3118, 0.9535], ["Ti", 0.6081, 0.4949, 0.8648], ["O", 0.1007, 0.6351, 0.9801], ["O", 0.6124, 0.9854, 0.5733], ["Al", 0.1397, 0.369, 0.5406], ["O", 0.3628, 0.1102, 0.8349], ["O", 0.5312, 0.4448, 0.5099], ["O", 0.8126, 0.3619, 0.8057], ["Ti", 0.8, 0.1338, 0.896], ["O", 0.8206, 0.4764, 0.9622], ["O", 0.2072, 0.5082, 0.541], ["O", 0.3338, 0.3385, 0.7985], ["O", 0.447, 0.9771, 0.5049], ["O", 0.4706, 0.4996, 0.7332], ["O", 0.122, 0.132, 0.9855], ["Ti", 0.2525, 0.6497, 0.5545], ["O", 0.7977, 0.2837, 0.5005], ["O", 0.3087, 0.0096, 0.9543], ["O", 0.2316, 0.288, 0.5058], ["O", 0.6154, 0.6626, 0.8723], ["O", 0.4708, 0.7571, 0.941], ["O", 0.7718, 0.176, 0.7551], ["Ti", 0.9882, 0.0605, 0.6842], ["O", 0.8214, 0.6202, 0.8187], ["O", 0.1065, 0.8068, 0.8094], ["O", 0.8588, 0.5665, 0.6128], ["O", 0.7269, 0.3836, 0.5816], ["Ti", 0.1531, 0.5242, 0.8899], ["O", 0.9452, 0.0352, 0.8925], ["O", 0.994, 0.4704, 0.8843], ["Ti", 0.5798, 0.4567, 0.5653], ["O", 0.1805, 0.7152, 0.7319], ["O", 0.4888, 0.0281, 0.8916], ["O", 0.9901, 0.9005, 0.4943], ["Ti", 0.7889, 0.6885, 0.7547], ["O", 0.6104, 0.6418, 0.4711], ["Ti", 0.4992, 0.797, 0.7946], ["Ti", 0.0443, 0.3455, 0.6301], ["Ti", 0.2173, 0.9636, 0.6212], ["Ti", 0.3668, 0.3856, 0.924], ["O", 0.6312, 0.6209, 0.9821], ["Ti", 0.2524, 0.2017, 0.6934], ["Ti", 0.7154, 0.1758, 0.7011], ["O", 0.9953, 0.3359, 0.5702], ["O", 0.7644, 0.2552, 0.9297], ["Ti", 0.2798, 0.2393, 0.846], ["O", 0.4355, 0.3415, 0.9736], ["O", 0.3911, 0.659, 0.5859], ["O", 0.6876, 0.3313, 0.6777], ["O", 0.9143, 0.2398, 0.871], ["O", 0.5486, 0.1555, 0.7916], ["O", 0.4771, 0.9532, 0.7819], ["O", 0.4613, 0.3899, 0.5942], ["Ti", 0.4392, 0.6772, 0.8919], ["O", 0.6657, 0.5386, 0.6595], ["O", 0.5974, 0.1341, 0.9818], ["Ti", 0.0981, 0.8127, 0.6919], ["O", 0.0557, 0.8128, 0.9], ["O", 0.2706, 0.6608, 0.9007], ["O", 0.7451, 0.7467, 0.7013], ["O", 0.74, 0.5401, 0.7402], ["O", 0.8221, 0.5367, 0.5236], ["O", 0.743, 0.7887, 0.6075], ["O", 0.7477, 0.7859, 0.5193], ["O", 0.4176, 0.7376, 0.7498], ["Ti", 0.0979, 0.6458, 0.7806], ["Ti", 0.0363, 0.142, 0.853], ["O", 0.2033, 0.3106, 0.5923], ["O", 0.4751, 0.5019, 0.9033], ["O", 0.1253, 0.2593, 0.8179], ["O", 0.7734, 0.0092, 0.9403], ["O", 0.2655, 0.9106, 0.8751], ["O", 0.1342, 0.6208, 0.8427], ["O", 0.4174, 0.1485, 0.5767], ["O", 0.9486, 0.7315, 0.5697], ["O", 0.2435, 0.8395, 0.6619], ["Al", 0.7713, 0.4293, 0.6361], ["Ti", 0.4805, 0.4104, 0.7898], ["O", 0.8784, 0.9715, 0.5675], ["Ti", 0.1787, 0.7806, 0.8671], ["O", 0.3508, 0.2986, 0.6659], ["O", 0.3339, 0.6234, 0.6717], ["O", 0.2638, 0.1021, 0.6416], ["Ti", 0.6957, 0.2487, 0.7999], ["O", 0.3657, 0.9037, 0.5979], ["O", 0.0267, 0.4861, 0.7903], ["O", 0.6096, 0.3437, 0.7567]]}, "structure_after_r2scan": {"lattice_angstrom": [[11.361, 0.0, 0.0], [0.0, 11.361, 0.0], [0.0, 0.0, 31.292]], "sites_fractional": [["Ge", 0.0292, 0.9981, 0.4496], ["Ge", 0.2122, 0.2298, 0.4542], ["Ge", 0.0199, 0.5094, 0.4489], ["Ge", 0.23, 0.7208, 0.4501], ["Ge", 0.513, 0.0268, 0.4553], ["Ge", 0.7326, 0.2211, 0.4509], ["Ge", 0.5312, 0.5053, 0.4556], ["Ge", 0.7189, 0.7392, 0.4591], ["Ge", 0.1217, 0.3686, 0.4042], ["Ge", 0.3702, 0.133, 0.412], ["Ge", 0.1376, 0.8686, 0.404], ["Ge", 0.3765, 0.6072, 0.4117], ["Ge", 0.632, 0.3706, 0.4075], ["Ge", 0.8761, 0.1096, 0.4098], ["Ge", 0.6176, 0.8785, 0.4113], ["Ge", 0.8672, 0.6266, 0.4141], ["Ge", 0.9925, 0.2435, 0.3626], ["Ge", 0.2569, 0.0041, 0.3626], ["Ge", 0.9957, 0.7471, 0.3644], ["Ge", 0.2505, 0.4954, 0.3622], ["Ge", 0.4971, 0.251, 0.3638], ["Ge", 0.7466, 0.9948, 0.3633], ["Ge", 0.4958, 0.7451, 0.3656], ["Ge", 0.7527, 0.5023, 0.3635], ["Ge", 0.125, 0.125, 0.3177], ["Ge", 0.375, 0.375, 0.3177], ["Ge", 0.125, 0.625, 0.3177], ["Ge", 0.375, 0.875, 0.3177], ["Ge", 0.625, 0.125, 0.3177], ["Ge", 0.875, 0.375, 0.3177], ["Ge", 0.625, 0.625, 0.3177], ["Ge", 0.875, 0.875, 0.3177], ["Ge", 0.0, 0.0, 0.2723], ["Ge", 0.25, 0.25, 0.2723], ["Ge", 0.0, 0.5, 0.2723], ["Ge", 0.25, 0.75, 0.2723], ["Ge", 0.5, 0.0, 0.2723], ["Ge", 0.75, 0.25, 0.2723], ["Ge", 0.5, 0.5, 0.2723], ["Ge", 0.75, 0.75, 0.2723], ["Ge", 0.125, 0.375, 0.2269], ["Ge", 0.375, 0.125, 0.2269], ["Ge", 0.125, 0.875, 0.2269], ["Ge", 0.375, 0.625, 0.2269], ["Ge", 0.625, 0.375, 0.2269], ["Ge", 0.875, 0.125, 0.2269], ["Ge", 0.625, 0.875, 0.2269], ["Ge", 0.875, 0.625, 0.2269], ["Ge", 0.0, 0.25, 0.1815], ["Ge", 0.25, 0.0, 0.1815], ["Ge", 0.0, 0.75, 0.1815], ["Ge", 0.25, 0.5, 0.1815], ["Ge", 0.5, 0.25, 0.1815], ["Ge", 0.75, 0.0, 0.1815], ["Ge", 0.5, 0.75, 0.1815], ["Ge", 0.75, 0.5, 0.1815], ["Ge", 0.125, 0.125, 0.1361], ["Ge", 0.375, 0.375, 0.1361], ["Ge", 0.125, 0.625, 0.1361], ["Ge", 0.375, 0.875, 0.1361], ["Ge", 0.625, 0.125, 0.1361], ["Ge", 0.875, 0.375, 0.1361], ["Ge", 0.625, 0.625, 0.1361], ["Ge", 0.875, 0.875, 0.1361], ["Ge", 0.9978, 0.0005, 0.0885], ["Ge", 0.2485, 0.2557, 0.0919], ["Ge", 0.9968, 0.5009, 0.0921], ["Ge", 0.2548, 0.7504, 0.0896], ["Ge", 0.5004, 0.9969, 0.0888], ["Ge", 0.7541, 0.2492, 0.0909], ["Ge", 0.4965, 0.5008, 0.0893], ["Ge", 0.7447, 0.7586, 0.0897], ["Ge", 0.122, 0.3799, 0.0465], ["Ge", 0.3742, 0.1314, 0.0482], ["Ge", 0.1348, 0.88, 0.045], ["Ge", 0.3732, 0.6252, 0.04], ["Ge", 0.6325, 0.3784, 0.0476], ["Ge", 0.871, 0.1273, 0.0411], ["Ge", 0.6244, 0.8788, 0.0372], ["Ge", 0.8749, 0.6315, 0.0493], ["Ge", 0.0218, 0.2383, 0.0011], ["Ge", 0.236, 0.0324, 0.0013], ["Ge", 0.0148, 0.7402, 0.0064], ["Ge", 0.2102, 0.5279, 0.9989], ["Ge", 0.5168, 0.2412, 0.0068], ["Ge", 0.7223, 0.035, 0.992], ["Ge", 0.5227, 0.7227, 0.9933], ["Ge", 0.7393, 0.5234, 0.0046], ["O", 0.6174, 0.8821, 0.8383], ["Ti", 0.8623, 0.3879, 0.5321], ["Ti", 0.9205, 0.8812, 0.9161], ["Ti", 0.3384, 0.6079, 0.7259], ["O", 0.3658, 0.2367, 0.8984], ["O", 0.1198, 0.7447, 0.5777], ["O", 0.2446, 0.4052, 0.87], ["Ti", 0.349, 0.274, 0.6063], ["Ti", 0.0173, 0.8821, 0.5505], ["O", 0.7646, 0.4509, 0.8761], ["O", 0.9594, 0.6891, 0.7545], ["O", 0.6476, 0.7262, 0.7812], ["O", 0.008, 0.4257, 0.4971], ["O", 0.6216, 0.5963, 0.5724], ["Ti", 0.3297, 0.0353, 0.8956], ["Ti", 0.8872, 0.4724, 0.8296], ["Ti", 0.7754, 0.6445, 0.559], ["O", 0.0085, 0.0266, 0.8071], ["O", 0.0824, 0.1561, 0.691], ["Al", 0.9948, 0.6598, 0.6055], ["O", 0.0782, 0.5294, 0.614], ["O", 0.14, 0.9774, 0.5667], ["Ti", 0.8752, 0.3741, 0.9204], ["O", 0.1826, 0.3265, 0.7256], ["O", 0.8333, 0.0863, 0.6723], ["O", 0.2356, 0.4615, 0.9473], ["O", 0.1134, 0.1156, 0.4697], ["O", 0.0041, 0.7208, 0.6574], ["Ti", 0.7475, 0.897, 0.562], ["Ti", 0.9837, 0.8828, 0.7843], ["O", 0.5171, 0.5358, 0.8124], ["Ti", 0.3791, 0.7463, 0.6346], ["O", 0.6272, 0.1237, 0.4734], ["Ti", 0.6282, 0.4502, 0.7106], ["O", 0.2396, 0.532, 0.7682], ["Ti", 0.6768, 0.6999, 0.6509], ["Ti", 0.5452, 0.0324, 0.8358], ["O", 0.6985, 0.1211, 0.8479], ["O", 0.0636, 0.9499, 0.6469], ["O", 0.1779, 0.1262, 0.879], ["O", 0.9319, 0.8287, 0.9712], ["O", 0.9168, 0.3712, 0.6466], ["O", 0.4138, 0.7477, 0.8403], ["O", 0.1034, 0.6353, 0.4623], ["Ti", 0.1707, 0.3793, 0.777], ["O", 0.0132, 0.9151, 0.7253], ["O", 0.8144, 0.7988, 0.8868], ["Ti", 0.7262, 0.7606, 0.8408], ["O", 0.2751, 0.7578, 0.5021], ["O", 0.8377, 0.836, 0.7982], ["O", 0.342, 0.1137, 0.7283], ["O", 0.5846, 0.0917, 0.7037], ["O", 0.531, 0.757, 0.6545], ["Ti", 0.4631, 0.0068, 0.561], ["Al", 0.4833, 0.0736, 0.7457], ["O", 0.5802, 0.3416, 0.8338], ["O", 0.9947, 0.3073, 0.9522], ["Ti", 0.6093, 0.4888, 0.8613], ["O", 0.1035, 0.6314, 0.9792], ["O", 0.6226, 0.9907, 0.5682], ["Al", 0.14, 0.3816, 0.5351], ["O", 0.3667, 0.1035, 0.8332], ["O", 0.532, 0.4349, 0.5062], ["O", 0.8112, 0.3559, 0.8032], ["Ti", 0.8047, 0.1285, 0.8946], ["O", 0.8209, 0.4723, 0.961], ["O", 0.2034, 0.5233, 0.5361], ["O", 0.3364, 0.3322, 0.7971], ["O", 0.4475, 0.9804, 0.5035], ["O", 0.4716, 0.4896, 0.7299], ["O", 0.1214, 0.1272, 0.9848], ["Ti", 0.2401, 0.6676, 0.5493], ["O", 0.7989, 0.2823, 0.4974], ["O", 0.3064, 0.0057, 0.9525], ["O", 0.2334, 0.2976, 0.5028], ["O", 0.6147, 0.6564, 0.8707], ["O", 0.4705, 0.7499, 0.9404], ["O", 0.7754, 0.1663, 0.7537], ["Ti", 0.9842, 0.0402, 0.6849], ["O", 0.8165, 0.6109, 0.8176], ["O", 0.1106, 0.7985, 0.8063], ["O", 0.845, 0.5766, 0.608], ["O", 0.7331, 0.3811, 0.5794], ["Ti", 0.1532, 0.518, 0.8884], ["O", 0.947, 0.0277, 0.8894], ["O", 0.9932, 0.4651, 0.8829], ["Ti", 0.5805, 0.4449, 0.5616], ["O", 0.1767, 0.7035, 0.7277], ["O", 0.4904, 0.0202, 0.8899], ["O", 0.0009, 0.9031, 0.4937], ["Ti", 0.7898, 0.68, 0.753], ["O", 0.6021, 0.6398, 0.4676], ["Ti", 0.5, 0.7893, 0.7924], ["Ti", 0.0535, 0.3809, 0.6203], ["Ti", 0.2183, 0.9681, 0.6171], ["Ti", 0.3681, 0.3802, 0.9223], ["O", 0.6312, 0.6155, 0.981], ["Ti", 0.2513, 0.195, 0.6934], ["Ti", 0.7189, 0.1712, 0.6993], ["O", 0.9966, 0.3439, 0.5656], ["O", 0.7692, 0.249, 0.9285], ["Ti", 0.2824, 0.2318, 0.844], ["O", 0.4428, 0.3369, 0.9702], ["O", 0.368, 0.6705, 0.5854], ["O", 0.6997, 0.3274, 0.675], ["O", 0.9179, 0.2331, 0.8682], ["O", 0.5522, 0.1468, 0.7893], ["O", 0.4791, 0.9457, 0.7795], ["O", 0.4626, 0.3864, 0.5928], ["Ti", 0.4413, 0.672, 0.8909], ["O", 0.6665, 0.5339, 0.6572], ["O", 0.6016, 0.1311, 0.9808], ["Ti", 0.1011, 0.8024, 0.6874], ["O", 0.0566, 0.8072, 0.8965], ["O", 0.2711, 0.6549, 0.8982], ["O", 0.7534, 0.7409, 0.6992], ["O", 0.7407, 0.5323, 0.7379], ["O", 0.8084, 0.5345, 0.5179], ["O", 0.7272, 0.7873, 0.6036], ["O", 0.7359, 0.7864, 0.5148], ["O", 0.4166, 0.7284, 0.7479], ["Ti", 0.0991, 0.6359, 0.7786], ["Ti", 0.0386, 0.1343, 0.8498], ["O", 0.2035, 0.3265, 0.5894], ["O", 0.4732, 0.4972, 0.899], ["O", 0.1286, 0.2499, 0.8147], ["O", 0.7803, 0.0064, 0.94], ["O", 0.2697, 0.9026, 0.8728], ["O", 0.1329, 0.6141, 0.841], ["O", 0.4198, 0.1511, 0.5751], ["O", 0.9177, 0.74, 0.5627], ["O", 0.2448, 0.8346, 0.6572], ["Al", 0.7767, 0.4302, 0.6335], ["Ti", 0.4858, 0.4002, 0.7868], ["O", 0.886, 0.9701, 0.5668], ["Ti", 0.1808, 0.7732, 0.8644], ["O", 0.3473, 0.2968, 0.6636], ["O", 0.3352, 0.6218, 0.6695], ["O", 0.2548, 0.1107, 0.6375], ["Ti", 0.6982, 0.2373, 0.7979], ["O", 0.373, 0.9123, 0.5976], ["O", 0.0298, 0.4767, 0.7888], ["O", 0.6119, 0.3335, 0.7534]]}, "definitions": "The barrier for holes is the channel's valence edge less the insulator's, and that for electrons is the insulator's conduction edge less the channel's. By our own rule, the glass's valence edge passes over one filled level for every 20 anions, which in oxides usually puts it 0.2 to 0.7 eV under the highest, and with nitrogen can put it further. Its conduction edge passes over up to as many empty levels that are spread over fewer than ten atoms.", "run_times": ["r²SCAN and HSE06 on the channel's crystal in our DFT code (8 atoms): 44 s on 16 vCPUs (Intel Xeon).", "melt, quench and vibrations of the glass with PET-MAD, 6 runs (106 atoms): 2,330 to 3,290 s each on 4 vCPUs (AMD EPYC).", "r²SCAN relaxation of the glass in our DFT code, 6 runs (106 atoms): 191 to 702 s each on 16 vCPUs (AMD EPYC, Intel Xeon).", "levels of the glass in our DFT code, once with HSE06 and twice with dielectric-dependent PBE0, 6 runs (106 atoms): 245 to 395 s each on 16 vCPUs (AMD EPYC).", "melt and quench of the insulator on the channel with PET-MAD, 10 runs (231 atoms): 935 to 1,271 s each on 16 vCPUs (AMD EPYC).", "r²SCAN relaxation of the stack in our DFT code, 10 runs (231 atoms): 268 to 1,085 s each on 16 vCPUs (AMD EPYC, Intel Xeon)."]}